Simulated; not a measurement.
{"formula": "CuNb3O8", "space_group": "P2_1/c", "property": "relaxed structure and ground state", "method": {"name": "r²SCAN", "program": "VASP 6.6.1", "in_general": "The crystal is relaxed with density functional theory in VASP, a plane-wave PAW code, using r²SCAN, a meta-GGA functional, with spin. DFT starts from a learned potential's guess (PET-MAD or PET-OMat) where that lies near the starting structure, and from the starting structure too where the guess goes far. A few collinear magnetic orders are tried wherever a moment survives, and the relaxation keeps the starting symmetry unless such an order lowers it. All this is at 0 K, for perfectly ordered crystals, without zero-point energy, spin–orbit coupling, a Hubbard U or long-range dispersion forces. VASP gives the energies, forces and stresses, and our own optimiser moves the atoms and the cell, with the stress corrected for the finite cutoff.", "caveats": ["r²SCAN binds monovalent Cu in oxides too weakly against divalent Cu and the metal, by about 0.1 eV for each Cu atom in our test against measurement. So it makes Cu₂O unstable against CuO and Cu, though the real one is stable."]}, "notes": ["r²SCAN binds monovalent Cu in oxides too weakly against divalent Cu and the metal, by about 0.1 eV for each Cu atom in our test against measurement. So it makes Cu₂O unstable against CuO and Cu, though the real one is stable."], "values": {"volume_Å3_per_atom": 11.57, "density_g_per_cm3": 5.63, "formation_energy_eV_per_atom": -2.584, "cohesive_energy_eV_per_atom": 6.38, "band_gap_eV": 0.84, "least_direct_gap_eV": 0.93, "magnetic_order": "none"}, "structure": {"cell": {"a": 7.524, "b": 5.047, "c": 15.317, "beta": 107.35}, "sites": [["Cu", "4e", 0.2397, 0.2437, 0.0797], ["Nb", "4e", 0.0164, 0.7445, 0.1645], ["Nb", "4e", 0.248, 0.7491, 0.4241], ["Nb", "4e", 0.4914, 0.2377, 0.3324], ["O", "4e", 0.0032, 0.0689, 0.0987], ["O", "4e", 0.085, 0.5815, 0.7845], ["O", "4e", 0.1474, 0.0732, 0.4527], ["O", "4e", 0.2349, 0.6018, 0.1548], ["O", "4e", 0.2782, 0.0784, 0.8453], ["O", "4e", 0.3505, 0.6025, 0.5388], ["O", "4e", 0.4161, 0.0721, 0.2183], ["O", "4e", 0.4585, 0.5738, 0.8996]], "relaxed_in": "r²SCAN", "starting_structure": "a calculated one from the Materials Project", "before_relaxation": {"space_group": "P2_1/c", "cell": {"a": 7.662, "b": 5.101, "c": 15.563, "beta": 107.17}, "sites": [["Cu", "4e", 0.2339, 0.2418, 0.0778], ["Nb", "4e", 0.0171, 0.7404, 0.1649], ["Nb", "4e", 0.2486, 0.7458, 0.4241], ["Nb", "4e", 0.492, 0.2355, 0.3327], ["O", "4e", 0.0027, 0.067, 0.0993], ["O", "4e", 0.0844, 0.585, 0.784], ["O", "4e", 0.1484, 0.0722, 0.4522], ["O", "4e", 0.2338, 0.5978, 0.1534], ["O", "4e", 0.2803, 0.0804, 0.8453], ["O", "4e", 0.348, 0.5996, 0.5389], ["O", "4e", 0.4165, 0.0695, 0.2192], ["O", "4e", 0.4578, 0.5749, 0.9]]}}, "notes_on_the_results": {"notes": ["Relaxed CuNb₃O₈: space group P2_1/c, 48 atoms in the primitive cell, 11.57 Å³ per atom, 5.63 g/cm³", "Neighbours: Cu has 6 O at 2.08 to 2.38 Å [CuO₆ octahedron, uneven bonds, angles 76 to 105°]. Nb1 has 6 O (5 at 1.84 to 2.06 and 1 at 2.35 Å) [NbO₆ octahedron, uneven bonds, angles 75 to 105°]. Nb2 and Nb3 have 6 O at 1.85 to 2.29 Å [NbO₆ octahedron, uneven bonds, angles 76 to 106°]. O1, O3 and O7 have 2 Nb at 1.87 to 2.06 Å and 1 Cu at 2.08 to 2.31 Å. O2 has 3 Nb (1 at 1.96, 1 at 2.06 and 1 at 2.29 Å). O4 and O6 have 2 Nb (1 at 1.84 to 1.85 and 1 at 2.12 to 2.13 Å) and 1 Cu at 2.11 to 2.15 Å. O5 has 3 Nb (1 at 1.91, 1 at 2.10 and 1 at 2.35 Å, the nearest two 133° apart). O8 has 2 Nb at 1.93 and 1.95 Å (136° apart) and 1 Cu at 2.38 Å. The shortest Nb–Nb distance is 3.23 Å and Cu–Nb 3.24 Å.", "Formation energy: −2.584 eV per atom, from fcc Cu (space group Fm-3m), bcc Nb (space group Im-3m) and O₂ molecules.", "Magnetism: no moments. No lower state came from starting with parallel or opposed spins.", "Band gap (r²SCAN): 0.84 eV, indirect, from the zone-boundary point k = (0.5, 0.5, −0.5) to a point near k = (0, 0.25, 0). The least direct gap is 0.93 eV, at a point near k = (0, 0.36, 0). Here k is in the reciprocal axes of the conventional cell."]}, "run_times": {"this_calculation": ["The learned potential PET-MAD, first guess at the structure, which DFT may not use (48 atoms): 20 s on 4 vCPUs (Intel Xeon).", "VASP, r²SCAN single point, 5 runs (48 atoms): from 12 min (8 k-points, spin-polarised, light settings) to 36 min (48 k-points) on 16 vCPUs (AMD EPYC), summing to 1.9 h.", "The learned potential PET-OMat, finite-difference Hessian to precondition DFT's relaxation (48 atoms): 25 s on 4 vCPUs (AMD EPYC).", "VASP, r²SCAN relaxation (48 atoms, 18 k-points, 5 steps): 56 min on 16 vCPUs (AMD EPYC).", "VASP, r²SCAN single point with band energies (48 atoms, 40 k-points, bands at 162 k-points): 2.4 h on 16 vCPUs (AMD EPYC).", "Together these used 83 vCPU-hours."]}}